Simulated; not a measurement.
{"formula": "IrPTe", "space_group": "Pbca", "property": "lattice thermal conductivity", "of": {"temperature_K": 600}, "method": {"name": "the phonons' Boltzmann equation with three-phonon, four-phonon and isotope scattering, and wave-like tunnelling between branches, on forces from r²SCAN", "program": "The DFT code, phono3py 4.13 and FourPhonon 1.3, with our own scripts for the force constants", "known_error": "In our test of r²SCAN near 300 K on 44 crystals that are bonded in three dimensions, it lay typically 13% above single crystals' measured values and 50% above polycrystals', and one in ten was off by a factor of 2."}, "notes": ["The crystal is taken as perfectly ordered, and any mixing of its elements on one kind of site, as in a solid solution, would usually lower the conductivity, and greatly if their masses differ widely.", "The conductivity is a mean over directions, for the perfect lattice as it is at 0 K, whether or not that survives to this temperature.", "The force constants were fitted to the forces in 58 randomly displaced supercells, with Born charges found by perturbation theory with r²SCAN.", "The strongest bonds set the cubic forces' share, which says little of a loosely held atom.", "The carriers' medians are weighted by the heat that each mode carries, and that of the free path needn't be the product of the other two. These medians follow whichever modes still carry the heat, so more scattering can raise them.", "Branches are counted from the lowest at each wavevector.", "The phonons' mesh has 243 wavevectors, and a listed mode's share of the heat is that of all its equivalent wavevectors together. The modes nearest Γ also stand for the longer waves that the mesh misses, so their shares, and those of the lowest frequencies, depend on the mesh.", "Tunnelling between branches is in the conductivity, and is left out of the shares of the heat and of the medians.", "The grains' walls are taken to scatter every phonon. The values by axis within one grain have the bulk crystal's tunnelling.", "Wavevectors q are in the reciprocal axes of the conventional cell.", "The values leave out spin–orbit coupling.", "The remaining notes are on the crystal's structure and ground state.", "A real form can lie above another if it is made at high pressure or temperature. DFT can also misrank two forms, as r²SCAN puts rutile above anatase, and hcp Co above bcc."], "caution": "The crystal's structure or ground state is in some doubt; see the notes after the results.", "structure": {"cell": {"a": 6.069, "b": 6.089, "c": 12.305}, "sites": [["Ir", "8c", 0.0209, 0.174, 0.1418], ["P", "8c", 0.123, 0.5455, 0.1898], ["Te", "8c", 0.1197, 0.2112, 0.9271]], "relaxed_in": "r²SCAN", "starting_structure": "a calculated one from the Materials Project"}, "values": {"conductivity_W_per_m_K": 12, "conductivity_by_axis_W_per_m_K": {"a": 13, "b": 14, "c": 8.2}, "isotopically_pure_conductivity_W_per_m_K": 12, "conductivity_in_100_nm_grains_W_per_m_K": 7.1, "conductivity_by_axis_within_one_100_nm_grain_W_per_m_K": {"a": 7.9, "b": 8.2, "c": 5.2}, "frequency_below_which_heat_is_carried_in_100_nm_grains_cm-1": {"50%": 87, "90%": 136}, "percent_of_heat_by_the_lowest_three_branches_in_100_nm_grains": 42, "lattice_thermal_diffusivity_mm2_per_s": 5.5, "isochoric_heat_capacity_MJ_per_m3_K": 2.13, "heat_carriers": {"median_free_path_nm": 56, "median_speed_km_per_s": 2.5, "median_lifetime_ps": 28, "percent_of_heat_capacity_that_carries_half_the_heat": 2.8}, "frequency_below_which_heat_is_carried_cm-1": {"50%": 80, "90%": 124}, "percent_of_heat_by_frequency_cm-1": {"0 to 20": 4, "20 to 40": 13, "40 to 60": 11, "60 to 80": 23, "80 to 100": 22, "100 to 120": 15, "120 to 140": 7, "140 to 160": 3, "over 160": 3}, "percent_of_heat_by_branch": {"1": 19, "2": 17, "3": 16, "4": 8, "5": 10, "6": 3, "7 to 72": 28}, "modes_that_carry_the_most_heat": [{"branch": 3, "at": "q = (1/9, 1/9, 0)", "equivalent_wavevectors": 4, "frequency_cm-1": 46, "speed_km_per_s": 5.2, "lifetime_ps": 38, "percent_of_heat": 1.8}, {"branch": 5, "at": "q = (1/9, 2/9, 1/3)", "equivalent_wavevectors": 8, "frequency_cm-1": 80, "speed_km_per_s": 4.2, "lifetime_ps": 29, "percent_of_heat": 1.6}, {"branch": 3, "at": "q = (0, 1/9, 0)", "equivalent_wavevectors": 2, "frequency_cm-1": 34, "speed_km_per_s": 5.5, "lifetime_ps": 54, "percent_of_heat": 1.5}, {"branch": 3, "at": "q = (1/9, 0, 0)", "equivalent_wavevectors": 2, "frequency_cm-1": 36, "speed_km_per_s": 5.7, "lifetime_ps": 45, "percent_of_heat": 1.4}, {"branch": 5, "at": "q = (2/9, 1/9, 1/3)", "equivalent_wavevectors": 8, "frequency_cm-1": 82, "speed_km_per_s": 4.3, "lifetime_ps": 23, "percent_of_heat": 1.3}, {"branch": 5, "at": "q = (2/9, 2/9, 1/3)", "equivalent_wavevectors": 8, "frequency_cm-1": 94, "speed_km_per_s": 3.8, "lifetime_ps": 29, "percent_of_heat": 1.2}, {"branch": 2, "at": "q = (0, 1/9, 0)", "equivalent_wavevectors": 2, "frequency_cm-1": 19, "speed_km_per_s": 3.1, "lifetime_ps": 130, "percent_of_heat": 1.2}, {"branch": 1, "at": "q = (1/9, 1/9, 1/3)", "equivalent_wavevectors": 8, "frequency_cm-1": 39, "speed_km_per_s": 3.2, "lifetime_ps": 29, "percent_of_heat": 1.2}], "heat_capacity_weighted_anharmonic_linewidth_percent_of_frequency": 0.49, "cubic_forces_at_classical_thermal_displacements_percent_of_harmonic": 15, "four_phonon_percent_of_heat_carrying_phonons_scattering": 10, "tunnelling_percent_of_conductivity": 1}, "ground_state": {"method": "r²SCAN", "program": "dft", "energy_above_hull_meV_per_atom": 36, "magnetic_order": "none"}, "notes_on_the_results": {"notes": ["The conductivity would be 12% higher without four-phonon scattering, and unchanged in the relaxation-time approximation.", "Our own correction for the longest sound waves, which phono3py's mesh samples poorly, gives 7% of the conductivity.", "By the fitted force constants, the lowest optical mode at Γ is 62 cm⁻¹, moving the atoms mostly along b, with 59% of its kinetic energy on Ir, 31% on Te and 10% on P; and the lowest mode of the waves that double the cell, at q = (0, 0, 1/2), is 36 cm⁻¹, moving the atoms mostly along b, with 55% of its kinetic energy on Ir and 36% on Te. Under 40 cm⁻¹ the fit can be off by tens of cm⁻¹, and can hide a weak instability.", "A separate calculation of its harmonic spectrum, by frozen waves, found no imaginary mode at its own wavevectors.", "The remaining notes are on the crystal's structure and ground state.", "Another structure of this formula, one built by analogy with a form of IrAsTe, in space group P2_13, lies 28 meV per atom below the crystal.", "Without spin–orbit coupling, a narrow gap in r²SCAN of a compound of Sb, Te, Hg or Tl can be too wide as well as too narrow."]}, "run_times": {"this_property": ["Drawing of randomly displaced supercells: 2 s on 4 vCPUs (AMD EPYC).", "r²SCAN single point, 62 runs: from 19 s (72 atoms, 6 k-points) to 98 s (120 atoms, 8 k-points) on 16 vCPUs, summing to 46 min.", "r²SCAN DFPT permittivity and Born charges with their ground state (24 atoms, 48 k-points, further k-points of its own for the field's response): 3.0 min on 16 vCPUs (AMD EPYC).", "phono3py and FourPhonon, phonon Boltzmann transport with three-phonon scattering and randomly sampled four-phonon processes, after a fit of force constants to given forces (24 atoms, 243 three-phonon q-points): 6.3 min on 16 vCPUs (Intel Xeon).", "Together these used 15 vCPU-hours."]}}